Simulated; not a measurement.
{"step": "SiH4* + Cl* → SiH3* + HCl*", "covered_by": "Cl*, 10 in the cell, or 8.9 a nm²", "face": "Mo(110)", "about": "Part of a network of reactions for the thermal atomic layer deposition of Mo on itself. The slab was cut from the crystal at rev-vdW-DF2's lattice (a = 3.149 Å), and is 6.7 Å thick, with its lowest 50% of atoms held. In rev-vdW-DF2's tests of this slab with Cl, CO and an adatom, a finer k-mesh than the energies' moved an energy of adsorption by up to 0.03 eV (1.5%), a wider cell (where the site was the same) by 0.02 eV (0.8%), and more held layers by 0.02 eV (0.9%), where the percentages are of those energies' mean size. ", "method": "Plane-wave PAW DFT in our DFT code. rev-vdW-DF2 made the structures and vibrations, from starts that learned potentials proposed, and r²SCAN+rVV10, optB88-vdW and RPBE are single points on those structures. optB88-vdW is close kin to rev-vdW-DF2, so their agreement shows little. RPBE has no dispersion, so it binds large fragments too weakly, to the slab and to each other. A star marks what is adsorbed. Energies are electronic, with no zero-point energy unless they say so. PET-MAD ran with D3 dispersion. The slab is Mo64, with its lowest 32 atoms held, in a cell of 1.12 nm² by 27.5 Å, with a dipole correction. Its k-mesh is 2×2 shifted for structures and 3×3 for energies, which are extrapolated from a Gaussian smearing of 0.2 eV. Each energy had a search for lower electronic states. rev-vdW-DF2's also tested for a magnet, and the other methods have spin only where it found one. In a bond or a structure the slab's atoms are marked (s) and the layer's (l), and z is from the slab's highest atom under the layer alone. Atoms count as bonded within 1.22 times the sum of their covalent radii plus 0.1 Å, and hollows of different stacking aren't told apart. Wavenumbers are with the slab held still, so by the reduced mass the stretch of a bond to one of its atoms is too low, by up to about half where that atom is much the lighter. The layer is held still too, so the stretch of a heavy atom's bond to one of its light atoms can be several times too low. The layer's copies are spectators, and whatever the equation names is added to them. Every structure has that same count, which stay whole on the slab but are arranged anew, and its energy is taken against the layer alone, as its own search arranged it, which needn't be the lowest way. What is added can squeeze the spectators into the rest of a small cell, which can cost more than on a wide face at this coverage. Only a metal atom that is added, bare or in a complex, may bond to spectators, and not if one of its ligands is their like. Any other bond to one counts as another species, and so as another step. Whether such a layer would form, or last at a process's temperature, isn't tested here. Each reactant and product is at its lowest found, in a cell of its own with the whole layer. But SiH4* was sought by landing the free molecule, so a lower form may lie behind a barrier. A path may pass through such a form, and the values still count from the given one.", "the_layer_alone_in_rev-vdW-DF2": {"copies_by_their_bonds": {"Cl to 3 Mo": 10}}, "search": "The learned potential PET-MAD began 36 scans and 80 guesses with the bonds half made, tried tops in 48 further arrangements of the spectators, and refined the lowest. DFT tried 3 of its lowest paths, and a lower one may exist. Moves between sites, of the spectators too, are taken to be faster than the step.", "known_errors": ["Against 15 barriers of small molecules on Ru, Rh, Ir and NiAl, derived from measurements (three are those of functionals that match molecular beams, one of them RPBE), the mean absolute error was 0.41 eV (46% of the mean size) in rev-vdW-DF2, 0.50 (55%) in r²SCAN+rVV10, 0.35 (39%) in optB88-vdW and 0.16 (18%) in RPBE. On average rev-vdW-DF2 put the 7 from the gas 0.56 eV (77%) too low, the 5 splittings on the surface 0.29 eV (31%) too low and the 3 recombinations 0.28 eV (22%) too high. In rev-vdW-DF2, 29 differences between them of over 0.2 eV (0.87 on average) were 58% off, and 86% had the right sign. So rev-vdW-DF2 missed our pass mark (0.2 eV and 25%, with differences under 50% off and 85% right in sign). RPBE met it. Trends between faces are barely tested. No measured case had a halogen, a precursor or a large ligand, or was on Mo or a silicide.", "That check is of clean faces. Among spectators only two values were checked, water's binding among O on Ru and CO's barrier to burning among O on Rh (with 0.44 of a layer, against the measured 0.5), and the mean absolute error was 0.18 eV (20% of the mean size) in rev-vdW-DF2, 0.33 (37%) in r²SCAN+rVV10, 0.18 (21%) in optB88-vdW and 0.27 (30%) in RPBE. These are too few for a pass.", "A lower arrangement may exist. A fragment that is no step's reactant has seldom had such a start.", "Of 161 random states and tops on covered faces, a search twice as long from another seed found one lower by over 0.1 eV for 29 (18%), by 1.12 eV at most, and only a higher one for 25. It found one for 1 of the 2 that had none.", "In 14 random cases with no spin in the narrower cells, VASP's r²SCAN+rVV10 gave the saddles' heights over their two ends within 0.008 eV of this program's on average (1.0% of their mean size), and 0.04 eV at worst."], "outcome": "On the lowest proposed path DFT couldn't converge this step's saddle, so the barrier is only an estimate, which may be too high or too low. The top is no stationary point: DFT relaxed it with its reacting coordinates held where PET-MAD's path was highest, and with springs on any other bond within the adsorbate that was about to part. ", "reaction_energy_eV": {"covered": {"rev-vdW-DF2": 0.78, "r²SCAN+rVV10": 0.8, "optB88-vdW": 0.93, "RPBE": 0.84, "range": "0.15 eV, 18% of their mean size (0.15 eV without RPBE)", "signs": "agree"}, "clean": {"rev-vdW-DF2": 2.12, "r²SCAN+rVV10": 2.29, "optB88-vdW": 2.1, "RPBE": 1.91}}, "in_rev-vdW-DF2": {"apart": {"SiH4*": "it lies clear of the slab", "Cl*": "Cl to 3 Mo", "HCl*": "it lies clear of the slab", "SiH3*": "Si to 3 Mo; H to 1 Mo"}, "at_the_top": {"bonds_to_the_slab_Å": {"Si1–Mo(s)": [2.79, 3.19, 3.2], "H4–Mo(s)": [2.01, 2.05, 2.11], "Cl6–Mo(s)": [2.59, 2.73, 2.85]}, "own_bonds_Å": {"Si1–H2": 1.5, "Si1–H3": 1.5, "Si1–H5": 1.49, "H4–Cl6": 1.55}, "bader_charge_e": -0.71, "bader_charges_e": {"Si1": 1.78, "H2": -0.63, "H3": -0.63, "H4": -0.13, "H5": -0.65, "Cl6": -0.44}, "work_function_eV": {"the_layer_alone": 4.63, "with_it": 4.75}, "wavenumbers_cm-1": "80i 82 148 160 189 201 265 379 540 582 738 903 934 952 1014 2094 2096 2170", "to_the_nearest_spectators_Å": ["Cl6–Cl(l) 3.04", "Si1–Cl(l) 3.07", "Cl6–Cl(l) 3.10"]}}, "notes": ["SiH4* is bound differently on the clean face (Si to 3 Mo; H to 1 Mo (×3)), so the two faces' values are of unlike states.", "HCl* is bound differently on the clean face (Cl to 1 Mo), so the two faces' values are of unlike states."], "doubts": ["Some of these results are doubtful; see the notes after them."], "notes_on_the_results": {"doubts": ["In rev-vdW-DF2 2 of 5 starts of SiH4* didn't stay as they were. The lowest of those became SiH3* + H*, 0.10 eV above the given state, which may be short-lived.", "On PET-MAD 17 of 56 starts of SiH4* broke up, so it may split where it reaches the slab, as most of those starts put it in a ready hole in the layer. Its state is only the lowest that stayed whole.", "In rev-vdW-DF2 1 of 2 starts of SiH4* on the clean face didn't stay as they were. The lowest of those became SiH3* + H*, 0.32 eV below the given state, which may be short-lived.", "On PET-MAD 29 of 32 starts of SiH4* on the clean face broke up, so it may split as it lands. Its state is only the lowest that stayed whole.", "In rev-vdW-DF2 4 of 5 starts of HCl* on the clean face didn't stay as they were. The lowest of those became Cl* + H*, 2.54 eV below the given state, which may be short-lived."]}, "run_times": ["a search for a fragment's layers with the learned potential PET-MAD (80 atoms): 1,005 s on 16 vCPUs (AMD EPYC).", "anneals by molecular dynamics, and relaxations with a learned potential, and not DFT (74 atoms): 76 s on one shared H100.", "relaxations with a learned potential, and not DFT (74 atoms): 2 s on one shared H100.", "rev-vdW-DF2 relaxation of a slab in our DFT code, 5 runs (74 atoms): 46 to 108 s each on 16 vCPUs (AMD EPYC).", "rev-vdW-DF2 single point on a slab in our DFT code, with a search for lower electronic states, 4 runs (74 to 80 atoms): 33 to 493 s each on 16 vCPUs (AMD EPYC).", "a search for a fragment's poses with the learned potential PET-MAD (69 atoms): 153 s on 16 vCPUs (AMD EPYC).", "a search for a step's saddles with the learned potential PET-MAD, 2 runs (70 to 80 atoms): 427 to 3,775 s each on 16 vCPUs (AMD EPYC).", "a search for a fragment's poses among spectators with the learned potential PET-MAD (79 atoms): 306 s on 16 vCPUs (AMD EPYC).", "rev-vdW-DF2 search for a saddle and its ends in our DFT code, with the learned potential PET-MAD choosing the steps (80 atoms): 6,912 s on 16 vCPUs (AMD EPYC).", "r²SCAN+rVV10 single point on a slab in our DFT code, with a search for lower electronic states, 2 runs (74 to 80 atoms): 185 to 213 s each on 16 vCPUs (AMD EPYC).", "optB88-vdW single point on a slab in our DFT code, with a search for lower electronic states, 2 runs (74 to 80 atoms): 51 to 105 s each on 16 vCPUs (AMD EPYC).", "RPBE single point on a slab in our DFT code, with a search for lower electronic states, 2 runs (74 to 80 atoms): 33 to 64 s each on 16 vCPUs (AMD EPYC).", "rev-vdW-DF2 force constants of an adsorbate by finite differences in our DFT code (80 atoms): 729 s on 16 vCPUs (AMD EPYC)."]}